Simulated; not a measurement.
{"formula": "U3Tl2Po6", "space_group": "C2/m", "property": "magnetic ground state among collinear orders", "method": {"name": "r²SCAN+rVV10", "program": "dft", "known_error": "On compounds of Ce, Yb and the actinides in our tests, it told rightly whether a magnet has a net moment or is an antiferromagnet in 29 of 41, and gave moments to 30 of 43 that have no magnetic order. Its competing phases and elements may have used any of our builds. Put on one zero, their energies agreed within 0.13 meV per atom in nine of ten, but about one magnetic run in fifty ended in another state."}, "notes": ["The moments are spins alone, and a site's is that within a sphere whose radius is about 0.4 of its atom's shortest bond.", "A label such as U1 counts that element's sites, in the structure's order.", "The values with spin–orbit coupling rest on a further run, with no atom moved and the spins started along c. All the others leave it out. A small change in an actinide's spin doesn't show that the coupling matters little.", "Nearly all the compounds of Po from which the hull is built are copies of like elements' compounds, so a missing competing phase is likelier than usual.", "A partly filled 5f shell has several states in r²SCAN, and a calculation can end in one that is up to 0.1 eV per atom above the lowest, with another gap and another ranking of the magnetic orders. In our tests, r²SCAN's volumes for metals with moments on uranium ran from 4% too small to 7% too large.", "The moments on uranium are the spins alone, without the orbital moment, which opposes the spin and is usually as large or larger. The real moments on uranium, and their order, may be quite different, and in many such metals they vanish.", "DFT can miss strong correlation in the 5f bands of uranium, so the real states at the Fermi level may be quite different.", "r²SCAN+rVV10 can give a metal moments that are too large, or that the real one lacks, and can choose the wrong order."], "caution": "Some of these results are doubtful; see the notes after them.", "values": {"magnetic_order": "antiferromagnetic", "kind_of_order_is_decided_in_this_method": false, "net_moment_μB_per_formula_unit": 0.0, "site_moments_μB": {"U1": [2.61, -2.61], "U2": [2.61, -2.61], "Po1": [0.08, -0.08], "Po2": [0.08, -0.08]}, "with_spin_orbit": {"sizes_of_spin_moments_μB": {"U": 2.5}}, "without_it_on_the_same_k_points": {"sizes_of_spin_moments_μB": {"U": 2.61}}, "list_of_orders": [{"order": "the ground state's order (spins opposed in none of the U1–U2 pairs at 4.45 Å, none of the U2–U2 pairs at 4.46 Å and all at 8.70 Å)", "energy_meV_per_magnetic_atom": -0.5}, {"order": "parallel spins", "energy_meV_per_magnetic_atom": 0}, {"order": "spins opposed in none of the U1–U2 pairs at 4.45 Å, half of the U2–U2 pairs at 4.46 Å and none at 8.70 Å", "energy_meV_per_magnetic_atom": 12.2}, {"order": "spins opposed in all of the U1–U2 pairs at 4.45 Å, half of the U2–U2 pairs at 4.46 Å and half at 8.70 Å", "energy_meV_per_magnetic_atom": 31}]}, "structure": {"cell": {"a": 7.762, "b": 13.446, "c": 8.727, "beta": 107.39}, "sites": [["U", "2a", 0, 0, 0], ["U", "4g", 0, 0.3309, 0], ["Tl", "4h", 0, 0.1653, 0.5], ["Po", "4i", 0.2623, 0, 0.7732], ["Po", "8j", 0.2464, 0.1641, 0.2297]], "relaxed_in": "r²SCAN+rVV10", "starting_structure": "a guess, made by putting other elements into another crystal's structure, with its cell estimated from like compounds, by learned potentials and a fit to DFT's volumes"}, "ground_state": {"method": "r²SCAN+rVV10", "program": "dft", "energy_above_hull_meV_per_atom": 26}, "notes_on_the_results": {"notes": ["By their coarse meshes of k-points, the list's energies can be several meV off.", "The magnetic order is undecided, since the lowest states are too close to rank with confidence. One of them has a net moment of 8.0 μB per formula unit, and the values are for another. Spins are parallel out to 7.76 Å, and opposed in all of the U2–U2 pairs at 8.70 Å and in all of the U1–U2 pairs at 8.73 Å. The spins form alternating (001) layers, 8.3 Å apart.", "This is the lowest state found from 14 collinear starts. The list's distances and energies, per U, are from rougher runs with fewer k-points, on the structure relaxed from parallel spins. With the two compared states relaxed and with the full k-points, this state lies 0.4 meV per U below parallel spins. The list leaves out further states, from +21 up."]}}